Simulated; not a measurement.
{"formula": "BaPdGe3", "space_group": "I4mm", "property": "phonon spectrum", "method": {"name": "harmonic phonons by finite displacements in r²SCAN", "program": "The DFT code for the forces and phonopy 4.13 for the interpolation, with our own scripts for the force constants and sums", "known_error": "In our tests on crystals that r²SCAN makes metals without moments, the entropy at 298 K was typically 2% from the measured one and at worst 13% too low (13 crystals), the highest optical frequency at Γ, without any longitudinal shift, typically 4% and at worst 14% (14), and the zone's boundary wasn't tested."}, "notes": ["The force constants are from frozen waves at 10 distinct wavevectors, on a superlattice that is at least 12 Å across.", "The electrons are smeared by 0.15 eV, which weakens any anomaly that comes from the Fermi surface.", "The sums over the modes are given whether or not the crystal survives to each temperature, and leave out anharmonicity, thermal expansion and the electrons' part.", "The k-points can move a metal's low modes far: in our tests a denser mesh raised one by half in one metal, and made a large imaginary one real in another.", "An instability that the Fermi surface causes between the calculated wavevectors could be missed, as could a weak one to a uniform strain.", "The Debye temperature is that of a Debye spectrum with the same mean frequency, and can lie far from the usual one, which rests on the sound waves.", "The dispersion's lines are in the reciprocal axes of the conventional cell, and run from Γ up to the wave that doubles the primitive cell. A point with * is interpolated, which is least sure for the lowest branches, and can make a real mode imaginary.", "Wavevectors q are in the reciprocal axes of the conventional cell."], "structure": {"cell": {"a": 4.574, "c": 10.424}, "sites": [["Ba", "2a", 0, 0, 0], ["Pd", "2a", 0, 0, 0.3529], ["Ge", "2a", 0, 0, 0.6038], ["Ge", "4b", 0, 0.5, 0.2465]], "relaxed_in": "r²SCAN", "starting_structure": "a calculated one from the Materials Project"}, "values": {"has_imaginary_modes": false, "highest_frequency_cm-1": 207, "optical_frequencies_at_gamma_cm-1": [99, 99, 106, 106, 110, 143, 143, 146, 155, 190, 190, 199], "frequencies_at_zone_boundary_cm-1": {"q = (0, 0, 1)": [68, 68, 71, 71, 97, 97, 100, 110, 137, 143, 146, 146, 188, 190, 190], "q = (1/2, 0, 1/2)": [73, 73, 80, 83, 90, 99, 118, 127, 133, 134, 156, 166, 182, 190, 192], "q = (1/2, 1/2, 0)": [77, 78, 85, 98, 102, 103, 111, 122, 145, 146, 155, 165, 169, 173, 207]}, "dispersion_cm-1": {"(ζ, 0, 0)": {"ζ = 0": [0, 0, 0, 99, 99, 106, 106, 110, 143, 143, 146, 155, 190, 190, 199], "ζ = 1/4*": [40, 46, 71, 91, 95, 99, 107, 121, 136, 137, 158, 163, 190, 191, 192], "ζ = 1/2": [72, 73, 84, 85, 87, 97, 116, 130, 133, 134, 157, 167, 182, 190, 192], "ζ = 3/4*": [65, 74, 78, 79, 93, 106, 110, 116, 139, 142, 142, 158, 184, 191, 191], "ζ = 1": [68, 68, 71, 71, 97, 97, 100, 110, 137, 143, 146, 146, 188, 190, 190]}, "(ζ, ζ, 0)": {"ζ = 0": [0, 0, 0, 99, 99, 106, 106, 110, 143, 143, 146, 155, 190, 190, 199], "ζ = 1/8*": [27, 32, 53, 96, 99, 101, 106, 115, 136, 142, 157, 157, 189, 192, 195], "ζ = 1/4": [49, 63, 82, 94, 97, 98, 107, 119, 133, 142, 159, 167, 183, 186, 197], "ζ = 3/8*": [67, 76, 89, 90, 97, 108, 110, 124, 136, 143, 161, 165, 175, 176, 203], "ζ = 1/2": [77, 78, 85, 98, 102, 103, 111, 122, 145, 146, 155, 165, 169, 173, 207]}, "(0, 0, ζ)": {"ζ = 0": [0, 0, 0, 99, 99, 106, 106, 110, 143, 143, 146, 155, 190, 190, 199], "ζ = 1/4*": [20, 20, 33, 99, 99, 104, 104, 111, 144, 144, 146, 153, 190, 190, 198], "ζ = 1/2": [39, 39, 62, 94, 94, 100, 100, 112, 146, 146, 146, 148, 190, 190, 196], "ζ = 3/4*": [55, 55, 83, 83, 86, 98, 98, 112, 142, 144, 146, 146, 190, 190, 191], "ζ = 1": [68, 68, 71, 71, 97, 97, 100, 110, 137, 143, 146, 146, 188, 190, 190]}}, "density_of_states": {"bin_width_cm-1": 20, "percent_of_modes": [0, 1, 3, 10, 21, 13, 13, 12, 10, 15, 2]}, "mean_frequency_cm-1": 126, "mean_frequency_by_element_cm-1": {"Ba": 96, "Pd": 125, "Ge": 135}, "debye_temperature_of_the_mean_frequency_K": 241, "widest_gap_cm-1": 0, "zero_point_energy_meV_per_atom": 23.4, "vibrational_free_energy_meV_per_atom": {"50 K": 23, "100 K": 17, "200 K": -7, "298 K": -42, "600 K": -196, "1000 K": -459}, "vibrational_entropy_J_per_K_mol_atoms": {"50 K": 4.9, "100 K": 15.2, "200 K": 30.1, "298 K": 39.5, "600 K": 56.6, "1000 K": 69.3}, "isochoric_heat_capacity_J_per_K_mol_atoms": {"50 K": 10.2, "100 K": 18.9, "200 K": 23.2, "298 K": 24.1, "600 K": 24.7, "1000 K": 24.9}, "isochoric_specific_heat_at_298_K_J_per_g_K": 0.261, "mean_on_site_force_constant_N_per_m": {"Ba": 82, "Pd": 109, "Ge": 86}, "rms_displacement_along_one_axis_at_298_K_Å": {"Ba": 0.089, "Pd": 0.085, "Ge": 0.095}, "rms_displacement_along_one_axis_at_0_K_Å": {"Ba": 0.038, "Pd": 0.038, "Ge": 0.044}, "rms_displacement_by_axis_at_298_K_Å": {"Ba": {"c": 0.09, "perpendicular to c": 0.089}, "Pd": {"c": 0.086, "perpendicular to c": 0.085}, "Ge": {"c": 0.088, "perpendicular to c": 0.098}}}, "ground_state": {"method": "r²SCAN", "program": "dft", "energy_above_hull_meV_per_atom": 0, "magnetic_order": "none"}, "notes_on_the_results": {"notes": ["The zone's boundary is listed only where a wave doubles the cell. The softest mode there has 62% of its kinetic energy on Ge and 36% on Pd, and moves the atoms mostly perpendicular to c.", "The spectrum has no gap wider than 6 cm⁻¹."]}, "run_times": {"this_property": ["r²SCAN single point (5 atoms, 1,024 k-points): 20 s on 4 vCPUs (AMD EPYC).", "r²SCAN single point, 58 runs: from 18 s (5 atoms, 1,024 k-points) to 2.9 min (20 atoms, 256 k-points) on 16 vCPUs (AMD EPYC), summing to 72 min.", "phonopy, phonon spectrum and thermal properties from given force constants (5 atoms): 2 s on 4 vCPUs (Intel Xeon).", "phonopy, phonon density of states from given force constants (5 atoms): 1 s on 4 vCPUs (Intel Xeon).", "phonopy, phonon dispersion from given force constants (5 atoms): 1 s on 4 vCPUs (Intel Xeon).", "Together these used 19 vCPU-hours."]}}